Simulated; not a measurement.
{"formula": "Tl3CuCd2F9", "space_group": "C2/m", "property": "relaxed structure and formation energy", "method": {"name": "r²SCAN+U (U = 3 eV on Cu)", "program": "our DFT code", "known_error": "On oxides, oxysalts and halides of mono- and divalent Cu in our tests, each left out of the fit of its elements' energies, it missed measured formation enthalpies by 0.02 eV per atom on average. Its competing phases and elements may have used any of our builds. Put on one zero, their energies agreed within 0.13 meV per atom in nine of ten, but about one magnetic run in fifty ended in another state."}, "notes": ["A learned potential took the relaxation's first steps, and DFT finished it. No distortion of lower symmetry was looked for, except any that an order of spins or orbitals brings, so the crystal may be unstable against one.", "The values with spin–orbit coupling rest on a further run, with no atom moved and the spins started along c. All the others leave it out. In our tests on six compounds, our DFT code and VASP differed by 0.01 eV per atom on average in the coupling's effect on the formation energy.", "The hull is built from a list of measured and predicted phases of these elements, in the same method. Most of those were relaxed by a learned potential and then loosely by DFT, which in a few left the potential's cell as it was.", "The energies of the metals with a U, and of O₂, F₂ and Cl₂, each have a shift that is fitted to measured formation enthalpies.", "A label such as Tl1 counts that element's sites, in the structure's order.", "The formation energy is relative to hcp Tl, Cu's fitted energy, hcp Cd and F₂'s fitted energy.", "Our list of phases has no other structure of this formula, so none was compared.", "Its gap is called direct or indirect in the zone of the magnetic cell, which is twice as large as the crystal's primitive cell and folds its bands.", "In our tests on five chlorides and bromides, the gap in r²SCAN with a U was up to 1.5 eV too narrow. We have tested no fluoride, whose gap may be several eV too narrow.", "r²SCAN+U can choose the wrong magnetic order, or give one to a crystal that really has none.", "Where Cu is beyond divalent, the gap and the moments can be false: r²SCAN with a U gave both to LaCuO₃, whose films are paramagnetic metals (Wang et al., arXiv:2504.07369, 2025).", "With a U, an order of the d orbitals can distort a crystal far more than it really does."], "caution": "Some of these results are doubtful; see the notes after them.", "values": {"formation_energy_eV_per_atom": -2.153, "energy_above_hull_meV_per_atom": 9, "band_gap_eV": 2.46, "gap_is_direct": false, "least_direct_gap_eV": 2.49, "density_g_per_cm3": 7.47, "volume_Å3_per_atom": 15.9, "magnetic_order": "antiferromagnetic", "kind_of_order_is_decided_in_this_method": true, "net_moment_μB_per_formula_unit": 0.0, "formation_energy_with_spin_orbit_eV_per_atom": -2.112, "band_gap_with_spin_orbit_eV": 2.44, "dimensions_of_bonding": 3, "is_polar": false, "nearest_neighbours_Å": {"Cu–F": 1.9, "Cd–F": 2.2, "Tl–F": 2.91}, "neighbours": {"Tl1 and Tl2": "12 F at 2.91 to 3.27 Å [TlF₁₂ cuboctahedron]", "Cu": "6 F (2 at 1.90 and 4 at 2.10 Å) [CuF₆ octahedron, uneven bonds]", "Cd": "6 F (1 at 2.20, 4 at 2.21 and 1 at 2.26 Å) [CdF₆ octahedron, angles 87 to 93°]", "F1 and F2": "2 Cd at 2.20 to 2.21 Å (180° apart) and 4 Tl at 3.02 to 3.06 Å", "F3 and F4": "1 Cu at 1.90 to 2.10 Å, 1 Cd at 2.21 to 2.26 Å (Cu–F–Cd 169 to 173°) and 4 Tl at 2.91 to 3.27 Å"}, "shortest_distances_of_other_pairs_Å": {"Tl–Cd": 3.64, "Tl–Cu": 3.71}, "lowest_mixture_of_other_formulas": [{"formula": "Tl2CuF4", "space_group": "Cmce", "share_of_atoms": 0.467, "formation_energy_eV_per_atom": -1.934, "structure_is_from": "our own calculations"}, {"formula": "TlCdF3", "space_group": "Pbam", "share_of_atoms": 0.333, "formation_energy_eV_per_atom": -2.272, "structure_is_from": "the Materials Project"}, {"formula": "CdF2", "space_group": "Fm-3m", "share_of_atoms": 0.2, "formation_energy_eV_per_atom": -2.509, "structure_is_from": "the Materials Project"}], "energy_above_that_mixture_meV_per_atom": 9}, "structure": {"cell": {"a": 10.431, "b": 6.126, "c": 7.465, "beta": 91.49}, "sites": [["Tl", "2a", 0, 0, 0], ["Tl", "4i", 0.3354, 0, 0.3327], ["Cu", "2c", 0, 0, 0.5], ["Cd", "4i", 0.3296, 0, 0.8202], ["F", "2b", 0, 0.5, 0], ["F", "4e", 0.25, 0.25, 0], ["F", "4i", 0.1397, 0, 0.668], ["F", "8j", 0.0935, 0.241, 0.3522]], "relaxed_in": "r²SCAN+U (U = 3 eV on Cu)", "before_relaxation": {"source": "a calculated one from the Alexandria database", "space_group": "P-3m1", "cell": {"a": 6.177, "c": 7.594}, "sites": [["Tl", "1a", 0, 0, 0], ["Tl", "2d", "1/3", "2/3", 0.3348], ["Cu", "1b", 0, 0, 0.5], ["Cd", "2d", "1/3", "2/3", 0.8207], ["F", "3e", 0.5, 0, 0], ["F", "6i", 0.1582, 0.8418, 0.6543]]}}, "notes_on_the_results": {"notes": ["The crystal's relaxation began in space group P-3m1 with 15 atoms in the primitive cell, and didn't keep that symmetry.", "Through its 12 F, Tl1 shares faces with 6 Tl, 2 Cu and 6 Cd, and corners with 12 Tl. Through its 12 F, Tl2 shares faces with 6 Tl, 3 Cu and 5 Cd, and corners with 12 Tl. Through its 6 F, Cu shares faces with 8 Tl, and corners with 6 Cd. Through its 6 F, Cd shares faces with 8 Tl, and corners with 3 Cu and 3 Cd (Cd–F–Cd 180°).", "Occupations of the d shells' natural orbitals, out of 1 for each spin, with U = 3 eV on Cu: Cu, majority 1.00 × 3, 0.99 × 2 and minority 1.00 × 3, 0.99, 0.19.", "The electrons with a U may settle in several states, and this is the lowest that a search found in this cell. The orbitals with a U have less symmetry than the starting structure, and the atoms were free to follow."]}, "run_times": {"relaxation_and_ground_state": ["The learned potential PET-MAD, first guess at the structure, which DFT may not use (15 atoms): 13 s on 4 vCPUs (AMD EPYC).", "Our DFT code, r²SCAN+U single point (15 atoms, 36 k-points, spin-polarised): 34 s on 4 vCPUs (Intel Xeon).", "Our DFT code, r²SCAN+U search for the lowest filling of the orbitals, 3 runs (spin-polarised, light settings): from 32 s (30 atoms, 9 k-points) to 2.8 min (15 atoms, 18 k-points) on 4 vCPUs (Intel Xeon), summing to 4.8 min.", "Our DFT code, r²SCAN+U single point, 16 runs: from 12 s (15 atoms, 36 k-points, light settings) to 47 s (30 atoms, 12 k-points, spin-polarised, light settings) on 4 vCPUs (Intel Xeon), summing to 7.8 min.", "Our DFT code, r²SCAN+U single point, 3 runs (30 atoms, 18 k-points, spin-polarised, light settings): 12 to 21 s each on 16 vCPUs (Intel Xeon), summing to 52 s.", "Our DFT code, r²SCAN+U relaxation, 4 runs (spin-polarised): from 23 s (15 atoms, 36 k-points, 8 steps) to 36 s (30 atoms, 72 k-points, 2 steps) on 16 vCPUs (Intel Xeon), summing to 2.0 min.", "Our DFT code, r²SCAN+U single point with band energies, 3 runs (30 atoms, spin-polarised): from 19 s (72 k-points, bands at 25 k-points) to 89 s (72 k-points, bands at 64 k-points) on 16 vCPUs, summing to 2.2 min.", "Our DFT code, r²SCAN+U+SOC single point with band energies (30 atoms, 16 k-points, bands at 11 k-points): 31 s on 16 vCPUs (AMD EPYC).", "Together these used 2.4 vCPU-hours."]}}